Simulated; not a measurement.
{"formula": "FeI2", "space_group": "P-3m1", "property": "relaxed structure and ground state", "method": {"name": "r²SCAN+D4", "program": "dft", "in_general": "The crystal is relaxed with density functional theory in a plane-wave PAW code, using r²SCAN+D4, with spin. That is r²SCAN, a meta-GGA functional, with the D4 correction for dispersion forces. DFT starts from a learned potential's guess (PET-MAD or PET-OMat) where that lies near the starting structure, and from the starting structure too where the guess goes far. A few collinear magnetic orders are tried wherever a moment survives, and the relaxation keeps the starting symmetry unless such an order lowers it. All this is at 0 K, for perfectly ordered crystals, without zero-point energy, spin–orbit coupling or a Hubbard U. D4 adds an attraction between pairs of atoms, whose strength goes by their elements, their numbers of neighbours and their estimated charges, and a term for triples. For many elements the pairs' strength can change abruptly with the number of neighbours, which put steps of up to 40 meV per atom in the energies of their measured crystals as we scaled the cells. Such steps turned up with Be, Na, Mg, K, Ca, Cr, Mn, Fe, Co, Ni, Rb, Sr, Tc, Ru, Pd, In, Sn, Cs, Ba, Eu, Re, Os, Tl and Pb, though seldom with some of them. Smaller ones, of up to about 7 meV per atom, also turned up with some of the other elements, most often Mo and W.", "caveats": ["Spin–orbit coupling, which is left out, may narrow this gap. In our tests on 207 iodides, pooled over methods from PBE and r²SCAN to hybrids and G₀W₀, it took 0.2 eV off the gap in the median, and up to 0.5."]}, "notes": ["The dispersion term of r²SCAN+D4 can change abruptly with an atom's number of neighbours. As we scaled measured crystals' cells, this put steps of up to 39 meV per atom in the energies of some with Fe. We didn't check this crystal or its elements' references for such a step. One could make its cell and energy wrong."], "caution": "Some of these results are doubtful; see the notes after them.", "values": {"volume_Å3_per_atom": 32.03, "density_g_per_cm3": 5.35, "formation_energy_eV_per_atom": -0.333, "band_gap_eV": 0.78, "least_direct_gap_eV": 0.78, "magnetic_order": "antiferromagnetic", "net_spin_moment_μB_per_formula_unit": 0.0, "largest_atomic_spin_moment_μB": 3.52}, "structure": {"cell": {"a": 4.039, "c": 6.803}, "sites": [["Fe", "1a", 0, 0, 0], ["I", "2d", "1/3", "2/3", 0.2356]], "relaxed_in": "r²SCAN+D4", "starting_structure": "a calculated one from the Materials Project", "before_relaxation": {"space_group": "P-3m1", "cell": {"a": 4.038, "c": 7.041}, "sites": [["Fe", "1a", 0, 0, 0], ["I", "2d", "1/3", "2/3", 0.2272]]}}, "measured": ["Measured at an unlisted temperature: a = 4.040 Å and c = 6.750 Å (Wyckoff, Crystal Structures, volume 1, 1963; COD 9009103). The relaxed volume is 0.7% larger. Only the cell is compared, since that entry's coordinates are uncertain."], "notes_on_the_results": {"notes": ["Relaxed FeI₂: space group P-3m1, 3 atoms in the primitive cell, 32.03 Å³ per atom, 5.35 g/cm³", "Neighbours: Fe has 6 I at 2.83 Å [FeI₆ octahedron]. I has 3 Fe at 2.83 Å.", "The strongest bonds, judged by their lengths, form layers, and the shortest contact between those is I–I at 4.29 Å.", "Formation energy: −0.333 eV per atom, from ferromagnetic bcc Fe (space group Im-3m) and solid I₂ (space group Cmce).", "Magnetism: undecided, since the states that were compared may fill their orbitals differently. The results here are for the one that ends lowest, which is antiferromagnetic, with no net moment. Spins are opposed in 2/3 of the Fe–Fe pairs at 4.04 Å. The moments within atomic spheres, whose radii are about 0.4 of each atom's shortest bond and so grow with it, are Fe ±3.52, I ±0.03 μB.", "This is the lowest state found from 11 collinear starts. On the structure relaxed from parallel spins, rougher runs with fewer k-points give the states these energies in meV per Fe, by the share of Fe–Fe pairs that are opposed: this order (2/3 at 4.01 Å, all at 6.83 Å and 1/3 at 6.95 Å), −133; 2/3 at 4.01 Å, none at 6.83 Å and 1/3 at 6.95 Å, −133; 2/3 at 4.01 Å, all at 6.83 Å and 2/3 at 6.95 Å, −117; none at 4.01 Å, all at 6.83 Å and none at 6.95 Å, −4.9; parallel, 0. With each relaxed and with the full k-points, this state lies 137 meV per Fe below parallel spins. The list leaves out further states, from +54 up. In the list, the states at −4.9 and 0 are metals.", "The starting symmetry leaves electrons in a partly filled degenerate level, which this order's lower symmetry splits. Parallel spins weren't found with it split alike, so the difference between the two isn't a coupling of spins alone, and isn't counted as one.", "This order strains the crystal by up to 0.7%, which is averaged out in the structure above.", "Band gap (r²SCAN+D4): 0.78 eV, direct. That is in the zone of the magnetic cell, which is 4 times as large as the crystal's primitive cell and folds its bands. Spin–orbit coupling, which is left out, may narrow this gap. In our tests on 207 iodides, pooled over methods from PBE and r²SCAN to hybrids and G₀W₀, it took 0.2 eV off the gap in the median, and up to 0.5."]}, "run_times": {"this_calculation": ["r²SCAN+D4 single point, 12 runs: from 3 s (3 atoms, 243 k-points, light settings) to 43 s (6 atoms, 144 k-points, spin-polarised, light settings) on 4 vCPUs, summing to 3.1 min.", "r²SCAN+D4 single point, 3 runs (12 atoms, 72 k-points, spin-polarised, light settings): 24 to 41 s each on 16 vCPUs, summing to 89 s.", "r²SCAN+D4 relaxation, 2 runs (3 atoms, spin-polarised): 48 s (450 k-points, 3 steps) and 1.9 min (405 k-points, 9 steps) on 4 vCPUs (Intel Xeon).", "r²SCAN+D4 relaxation, 5 runs (spin-polarised): from 17 s (6 atoms, 288 k-points, 2 steps) to 2.1 min (12 atoms, 50 k-points, 10 steps) on 16 vCPUs, summing to 5.0 min.", "r²SCAN+D4 single point with band energies, 2 runs (12 atoms, 144 k-points, spin-polarised): 52 s (bands at 5 k-points) and 64 s (bands at 106 k-points) on 16 vCPUs.", "Together these used 2.6 vCPU-hours."]}}